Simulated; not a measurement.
{"formula": "BiOF", "space_group": "Pbcm", "property": "electric field gradients and quadrupole couplings", "method": {"name": "r²SCAN", "program": "dft", "known_error": "In our tests on 74 crystals, 83 quadrupole couplings of various elements lay typically 10% from the measured ones, and within 25% four times in five, though small ones can be far off."}, "notes": ["The gradients are for atoms at rest. Vzz is the tensor's principal value of largest size. A coupling is the size of eQVzz/h, for the isotope's tabulated quadrupole moment Q (Stone, IAEA, INDC(NDS)-0833, 2021, and for Bi arXiv:2503.19488). The gradients are calculated with harder PAW data than usual, which can change the gradients at elements other than Bi by about a tenth.", "Spin–orbit coupling is left out, which can move the gradients at and beside Bi. In our tests it moved some heavy elements' by next to nothing, and Bi's in Bi₂Se₃ by over half.", "The remaining notes are on the crystal's structure and ground state.", "With spin–orbit coupling a gap in r²SCAN is usually too narrow, so it needn't be nearer the real one than the gap without."], "values": {"sites": {"Bi": {"Vzz_1e21_V_per_m2": -30.2, "asymmetry": 0.01, "Vzz_axis": "at 41° to its shortest bond (to O)", "isotope": "209Bi", "quadrupole_coupling_size_MHz": 308, "highest_NQR_line_MHz": 51.3}, "O": {"Vzz_1e21_V_per_m2": -1.83, "asymmetry": 0.47, "isotope": "17O", "quadrupole_coupling_size_MHz": 1.13, "highest_NQR_line_MHz": 0.326}, "F": {"Vzz_1e21_V_per_m2": -3.2, "asymmetry": 0.27}}}, "structure": {"cell": {"a": 6.221, "b": 5.353, "c": 5.312}, "sites": [["Bi", "4d", 0.2064, 0.0156, 0.25], ["O", "4c", 0.9963, 0.25, 0], ["F", "4d", 0.3505, 0.4518, 0.25]], "relaxed_in": "r²SCAN", "starting_structure": "a calculated one from the Materials Project"}, "ground_state": {"method": "r²SCAN", "program": "dft", "energy_above_hull_meV_per_atom": 0, "magnetic_order": "none"}, "notes_on_the_results": {"notes": ["Among the atoms of Bi, Vzz lies along 2 different directions.", "By Löwdin's projections, Bi's p orbital along the axis of Vzz holds 0.58 electrons, and the two across it 0.48 each on average. These counts move charge from anions to cations, so they compare only between sites with like neighbours, and to about 0.03 electron. In our tests an imbalance of under 0.2 electron followed the gradient poorly.", "The remaining notes are on the crystal's structure and ground state.", "The crystal's relaxation began in space group P2_1/c with 12 atoms in the primitive cell, and ended within 0.03 Å of the higher symmetry of space group Pbcm.", "Without spin–orbit coupling, a wide gap in r²SCAN of an oxide of Bi is typically within about 10% of the measured edge of absorption."]}, "run_times": {"this_property": ["r²SCAN single point with electric field gradients (12 atoms, 200 k-points, 800 eV cutoff): 30 s on 4 vCPUs (AMD EPYC).", "r²SCAN single point (12 atoms, 200 k-points): 18 s on 4 vCPUs (AMD EPYC).", "Together these used 3.2 vCPU-minutes."]}}